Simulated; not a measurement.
{"formula": "Ag2CrO4", "space_group": "Pnma", "property": "relaxed structure and ground state", "method": {"name": "optB88-vdW", "program": "VASP 6.6.1", "in_general": "The crystal is relaxed with density functional theory in VASP, a plane-wave PAW code, using optB88-vdW, a nonlocal van der Waals functional, with spin. DFT starts from a learned potential's guess (PET-MAD or PET-OMat) where that lies near the starting structure, and from the starting structure too where the guess goes far. A few collinear magnetic orders are tried wherever a moment survives, and the relaxation keeps the starting symmetry unless such an order lowers it. All this is at 0 K, for perfectly ordered crystals, without zero-point energy, spin–orbit coupling or a Hubbard U. VASP gives the energies, forces and stresses, and our own optimiser moves the atoms and the cell, with the stress corrected for the finite cutoff."}, "structure": {"cell": {"a": 10.045, "b": 6.954, "c": 5.588}, "sites": [["Ag", "4a", 0, 0, 0], ["Ag", "4c", 0.1411, 0.25, 0.5082], ["Cr", "4c", 0.3181, 0.25, 0.0268], ["O", "4c", 0.1525, 0.25, 0.0845], ["O", "4c", 0.3495, 0.25, 0.7344], ["O", "8d", 0.1141, 0.5548, 0.6516]], "relaxed_in": "optB88-vdW", "starting_structure": "a measured one from the Crystallography Open Database", "before_relaxation": {"space_group": "Pnma", "cell": {"a": 10.063, "b": 7.029, "c": 5.54}, "sites": [["Ag", "4a", 0, 0, 0], ["Ag", "4c", 0.134, 0.25, 0.4967], ["Cr", "4c", 0.3161, 0.25, 0.0161], ["O", "4c", 0.1506, 0.25, 0.0677], ["O", "4c", 0.3502, 0.25, 0.7211], ["O", "8d", 0.1155, 0.5647, 0.6417]]}}, "values": {"volume_Å3_per_atom": 13.94, "density_g_per_cm3": 5.64, "formation_energy_eV_per_atom": -1.247, "band_gap_eV": 1.25, "least_direct_gap_eV": 1.32, "magnetic_order": "none"}, "measured": ["Measured at an unlisted temperature: a = 10.063 Å, b = 7.029 Å and c = 5.540 Å (Hackert and Jacobson, Journal of Solid State Chemistry, 1971; COD 1509782). The relaxed volume is 0.4% smaller. In the measured cell, the relaxed fractional coordinates put every atom within 0.10 Å of its measured place."], "notes_on_the_results": {"notes": ["Relaxed Ag₂CrO₄: space group Pnma, 28 atoms in the primitive cell, 13.94 Å³ per atom, 5.64 g/cm³", "Neighbours: Ag1 has 6 O (2 at 2.29, 2 at 2.37 and 2 at 2.65 Å) [AgO₆ octahedron, uneven bonds]. Ag2 has 4 O (2 at 2.28, 1 at 2.37 and 1 at 2.45 Å) [AgO₄, with angles of 85, 111, 118 and 136°]. Cr has 4 O (1 at 1.66, 2 at 1.67 and 1 at 1.69 Å) [CrO₄ tetrahedron]. O1 has 1 Cr at 1.69 Å and 3 Ag at 2.37 Å. O2 has 1 Cr at 1.66 Å and 3 Ag (1 at 2.45 and 2 at 2.65 Å). O3 has 1 Cr at 1.67 Å and 2 Ag at 2.28 and 2.29 Å. The shortest Ag–Cr distance is 3.22 Å and Ag–Ag 3.48 Å.", "DFT ends in this structure both from the starting structure and from a learned potential's guess.", "Formation energy: −1.247 eV per atom, from fcc Ag (space group Fm-3m), antiferromagnetic bcc Cr (space group Im-3m) and O₂ molecules.", "Magnetism: no moments. No lower state came from starting with parallel or opposed spins.", "Band gap (optB88-vdW): 1.25 eV, indirect, from Γ to a point near k = (0, 0, 0.37). The least direct gap is 1.32 eV, at a point near k = (0, 0, 0.3). Here k is in the reciprocal axes of the conventional cell."]}, "run_times": {"this_calculation": ["The learned potential PET-OMat, first guess at the structure, which DFT may not use (28 atoms): 11 s on 4 vCPUs (AMD EPYC).", "VASP, optB88-vdW single point, 5 runs (28 atoms): from 68 s (12 k-points, light settings) to 4.2 min (18 k-points, spin-polarised, light settings) on 32 vCPUs, summing to 14 min.", "The learned potential PET-OMat, finite-difference Hessian to precondition DFT's relaxation, 2 runs (28 atoms): 9 to 15 s each on 4 vCPUs.", "VASP, optB88-vdW relaxation, 2 runs (28 atoms, 5 steps): 7.8 min (12 k-points) and 11 min (18 k-points) on 32 vCPUs.", "VASP, optB88-vdW single point with band energies (28 atoms, 24 k-points, bands at 85 k-points): 12 min on 32 vCPUs (Intel Xeon).", "Together these used 24 vCPU-hours."]}}